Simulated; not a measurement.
{"formula": "BiTiNbO6", "space_group": "P1", "property": "refractive index and optical absorption", "method": {"name": "r²SCAN by independent particles, moved to HSE06's gap, without excitons, local fields, phonons or spin–orbit coupling", "program": "dft", "known_error": "In our tests on 54 crystals with direct gaps over 1.2 eV, it missed the refractive index measured below the gap by 3% on average, while Abbe numbers were about a quarter too high, and absorption near the edge was often only half the measured."}, "notes": ["If p, d or f levels of Bi form a band edge, spin–orbit coupling mixes them, which can brighten a weak or forbidden transition, though not one that parity forbids, and can shrink the spread between polarisations.", "The onsets share the error of HSE06's gap. In our tests on 25 oxides of early transition metals to which it gave 2 to 4 eV, HSE06 missed the measured gap, mostly an edge of absorption, by 0.4 eV on average, and was usually too wide.", "The remaining notes are on the crystal's structure and ground state.", "With spin–orbit coupling a gap in r²SCAN is usually too narrow, so it needn't be nearer the real one than the gap without."], "caution": "Some of these results are doubtful; see the notes after them.", "values": {"refractive_index_at_long_wavelengths": 2.27, "electronic_permittivity": 5.17, "refractive_index_at_589_nm": 2.36, "refractive_index_at_589_nm_by_polarisation": {"at 48° from b": 2.32, "at 39° from c": 2.34, "at 36° from a": 2.42}, "birefringence_at_long_wavelengths": 0.085, "birefringence_at_589_nm": 0.094, "abbe_number": 20, "onset_of_direct_absorption_at_1_per_μm_eV": 3.94, "onset_above_band_gap_eV": 0.21, "onset_of_direct_absorption_at_10_per_μm_eV": 4.28, "direct_absorption_at_589_nm_per_μm": 0, "efficiency_of_an_ideal_solar_cell_0.5_μm_thick_by_direct_absorption_percent": 0.1}, "structure": {"cell": {"a": 5.286, "b": 6.944, "c": 7.569, "alpha": 67.96, "beta": 69.97, "gamma": 81.75}, "sites": [["Bi", "1a", 0, 0, 0], ["Bi", "1a", 0.4645, 0.9902, 0.5027], ["Ti", "1a", 0.0103, 0.3565, 0.2367], ["Ti", "1a", 0.5243, 0.3655, 0.7208], ["Nb", "1a", 0.4336, 0.5996, 0.2819], ["Nb", "1a", 0.9295, 0.5887, 0.7968], ["O", "1a", 0.0111, 0.849, 0.7804], ["O", "1a", 0.1565, 0.6586, 0.1667], ["O", "1a", 0.1975, 0.3765, 0.9472], ["O", "1a", 0.2458, 0.5778, 0.5661], ["O", "1a", 0.2853, 0.2934, 0.3489], ["O", "1a", 0.4188, 0.1124, 0.739], ["O", "1a", 0.5664, 0.8641, 0.188], ["O", "1a", 0.6477, 0.6586, 0.6898], ["O", "1a", 0.7082, 0.4281, 0.4384], ["O", "1a", 0.7355, 0.5167, 0.0835], ["O", "1a", 0.7966, 0.2865, 0.8293], ["O", "1a", 0.8782, 0.0978, 0.3176]], "relaxed_in": "r²SCAN", "starting_structure": "a calculated one from the Materials Project"}, "ground_state": {"method": "r²SCAN", "program": "dft", "energy_above_hull_meV_per_atom": 10, "magnetic_order": "none"}, "notes_on_the_results": {"notes": ["Every transition is moved up by 0.86 eV, which makes the least direct gap 3.77 eV, as in HSE06. The band gap in HSE06 is 3.73 eV, and without phonons nothing is absorbed between the two.", "The transition across r²SCAN's least direct gap, at Γ, is forbidden or nearly so: its Kane energy 2|p|²/m is under 0.01 eV. The first transition at that point whose mean Kane energy is 1 eV or more lies 1.11 eV higher.", "Some polarisation reaches 1 per μm at 3.87 eV, and at 4.09 eV all of them do, a spread of 0.22 eV. The first polarisation lies at 56° from a and the last nearly perpendicular to the ac plane, 87° apart.", "Up to 11 eV, the mean ε₂, smoothed, has a peak of 7.9 at 6.3 eV.", "Spin–orbit coupling, which is left out, narrows the least direct gap by 0.15 eV, and may move the onsets by as much.", "The remaining notes are on the crystal's structure and ground state.", "Without spin–orbit coupling, a wide gap in r²SCAN of an oxide of Bi is typically within about 10% of the measured edge of absorption."]}, "run_times": {"this_property": ["HSE06 single point with band energies (18 atoms, 45 k-points, bands at 11 k-points): 45 s on 16 vCPUs (AMD EPYC).", "r²SCAN single point with independent-particle optics, 2 runs (18 atoms, 80 k-points): 21 s (1 k-point for the optics, 49 empty bands) and 4.2 min (73 empty bands) on 16 vCPUs (AMD EPYC).", "Together these used 86 vCPU-minutes."]}}